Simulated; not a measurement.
{"formula": "TlAgSnF6", "space_group": "P312", "property": "spin–orbit splittings at the band edges", "method": {"name": "r²SCAN with spin–orbit coupling", "program": "dft", "known_error": "In our tests on 11 semiconductors with no atom heavier than tellurium, r²SCAN's split-off energies were typically 5% under the measured ones (in Carrier and Wei, arXiv:cond-mat/0403409), while its gaps are usually too narrow, and its spin splittings have had only one test against measurement (Sakano et al., arXiv:1205.3005)."}, "notes": ["The bands, and so the gap, were made self-consistent with spin–orbit coupling, with no atom moved.", "Coordinates of k are in the reciprocal axes of the conventional cell.", "The remaining notes are on the crystal's structure and ground state.", "r²SCAN puts Cu's and Ag's filled d levels too high, so such a compound's gap is typically 1 to 2 eV too narrow, and can close.", "With spin–orbit coupling a gap in r²SCAN is usually too narrow, so it needn't be nearer the real one than the gap without."], "values": {"r²SCAN_gap_without_the_coupling_eV": 3.24, "r²SCAN_gap_with_the_coupling_eV": 3.09, "valence_top_at": "near k = (0.67, −0.33, 0.25)", "conduction_bottom_at": "A", "valence_spin_splitting_meV": 60, "conduction_spin_splitting_meV": 0, "conduction_spin_splitting_coefficient_α_eV_Å": 0.06}, "structure": {"cell": {"a": 6.058, "c": 5.433}, "sites": [["Tl", "1a", 0, 0, 0], ["Ag", "1d", "1/3", "2/3", 0.5], ["Sn", "1f", "2/3", "1/3", 0.5], ["F", "6l", 0.4016, 0.0587, 0.7053]], "relaxed_in": "r²SCAN", "starting_structure": "a calculated one from the Alexandria database"}, "ground_state": {"method": "r²SCAN", "program": "dft", "energy_above_hull_meV_per_atom": 22, "magnetic_order": "none"}, "notes_on_the_results": {"notes": ["Without the coupling, neither edge is a threefold level that lies clear of the other bands, so no split-off energy is given.", "Spins at the valence edge: the band's two branches lie 60 meV apart, with their spins along [0 0 1]. The edge is a valley away from the k-points at which time reversal makes them meet, so it has no linear coefficient.", "Spins at the conduction edge: the band's two branches lie within 1 meV of each other. Near A they part by 2αk, with a linear coefficient α of 0.06 eV Å across [0 0 1] and next to nothing along it. The spins point towards the point or away from it, in a radial pattern, one way where k lies along [0 0 1] and the other way where it lies across that. Their component along any one axis makes up at most 50% of their squared length, with each direction of k weighted by its splitting squared. Rashba's pattern makes up 0% of the spins' squared length, with the same weights."]}, "run_times": {"this_property": ["r²SCAN+SOC single point with band energies (9 atoms, 80 k-points, with a search for the band edges over many further k-points): 16 s on 16 vCPUs (AMD EPYC)."]}}